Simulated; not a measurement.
{"formula": "KIO3", "space_group": "R3", "property": "orbital make-up of the electronic states", "method": {"name": "r²SCAN, with Löwdin's projections of the states", "program": "our DFT code", "known_error": "In our tests on 61 crystals, our DFT code and VASP agreed within 0.05 eV on a centre and 1 point on a share nine times in ten, but another choice of orbitals often changes a share by 10 to 60% of itself, and typically moves a centre by 0.1 eV, or by 0.3 for an early metal's d and 0.7 for a metal's p."}, "notes": ["Our DFT code projects the states on free atoms' orbitals, made orthogonal by Löwdin's method, and our own script averages over energy, so counts and shares are approximate.", "A shell's centre is the mean energy of the middle 80% of its filled states, over all its element's atoms, and its marks are the means around their 10% and 90% points. Its count includes its share of the bonds, so a formally empty shell has one too.", "What a shell has below the lowest energy that is counted, as in the 2s bands of N, O and F, is left out, so its count can be short.", "Energies are from the valence-band top, and states are counted down to −12 eV, or −17 for K 3p. A shell may have gaps between its marks, so its centre is a mean and needn't be a level. Weight in a distant band can pull a mark far out, and the centre too.", "The shares of the highest filled and the lowest empty state are means over any states that are degenerate with them. Those within 0.3 eV can differ, since a flatter band nearby can outweigh that state.", "The rest of the states lies in shells that aren't named, such as most elements' outer s, or in no orbital, as between the atoms. Most metals' empty p shells aren't projected on, so their neighbours' counts and shares take in part of that weight.", "These states are calculated without spin–orbit coupling, which would split I 5p.", "The remaining notes are on the crystal's structure and ground state.", "The gap in r²SCAN is typically 20 to 30% too narrow, by our tests.", "With spin–orbit coupling a gap in r²SCAN is usually too narrow, so it needn't be nearer the real one than the gap without."], "values": {"filled_shells": {"K 3p": {"electrons_per_atom": 6.0, "centre_eV": -11.69, "lower_mark_eV": -11.9, "upper_mark_eV": -11.5}, "I 5p": {"electrons_per_atom": 2.2, "centre_eV": -5.05, "lower_mark_eV": -7.3, "upper_mark_eV": -2.4}, "O 2p": {"electrons_per_atom": 5.0, "centre_eV": -2.25, "lower_mark_eV": -5.6, "upper_mark_eV": -0.9}}, "shares_within_0.3_eV_of_the_valence_band_top_percent": {"O 2p": 71, "I 5p": 14, "the rest": 15}, "shares_within_0.3_eV_of_the_conduction_band_bottom_percent": {"I 5p": 58, "O 2p": 27, "the rest": 15}, "shares_of_the_highest_filled_state_percent": {"O 2p": 62, "I 5p": 23, "the rest": 16}, "shares_of_the_lowest_empty_state_percent": {"I 5p": 59, "O 2p": 27, "the rest": 15}}, "structure": {"cell": {"a": 12.571, "c": 7.798}, "sites": [["K", "3a", 0, 0, 0], ["K", "9b", 0.0098, 0.5204, 0.0014], ["I", "3a", 0, 0, 0.5081], ["I", "9b", 0.157, 0.334, 0.8366], ["O", "9b", 0.0364, 0.8944, 0.6172], ["O", "9b", 0.0484, 0.7749, 0.9861], ["O", "9b", 0.0839, 0.4157, 0.5743], ["O", "9b", 0.1844, 0.0585, 0.2701]], "relaxed_in": "r²SCAN", "starting_structure": "a calculated one from the Materials Project"}, "ground_state": {"method": "r²SCAN", "program": "our DFT code", "energy_above_hull_meV_per_atom": 0, "magnetic_order": "none"}, "notes_on_the_results": {"notes": ["The highest energy at which K 3p holds most of the states is −11.44 eV, with no empty range between that and the next filled states."]}, "run_times": {"this_property": ["Our DFT code, r²SCAN single point with density of states (20 atoms, 4×4×4 k-mesh, 9×9×9 k-mesh for the density of states): 57 s on 16 vCPUs (AMD EPYC)."]}}